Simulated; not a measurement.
{"formula": "BaMgSi", "space_group": "P4/nmm", "property": "optical response and colour of a metal", "method": {"name": "r²SCAN", "program": "dft", "known_error": "In our tests on 21 metals, its reflectance near 633 nm missed the measured one by 4 percentage points in the median, but by 19 to 28 in copper, TiN and AuAl₂, and in an earlier test by 38 in VN."}, "notes": ["The spectrum is that of independent particles, without local fields or spin–orbit coupling. The free electrons' damping isn't calculated, but taken as 0.1 eV. The transitions between bands are smeared by 0.1 eV, and their lifetimes, which would smooth peaks and dips, are left out.", "A reflectance is a flat surface's at normal incidence, and the colour is that of its mirror reflection in daylight. They and ε are means over polarisations. The film is free-standing and has that mean ε, and the sunlight is AM1.5G. The sphere is far smaller than the wavelength, and a value for a range is a mean over photon energy. The dip is the lowest clear local minimum from 390 to 750 nm, and its place is only rough."], "caution": "Some of these results are doubtful; see the notes after them.", "structure": {"origin_choice": 2, "cell": {"a": 4.65, "c": 7.872}, "sites": [["Ba", "2c", 0.25, 0.25, 0.3382], ["Mg", "2a", 0.75, 0.25, 0], ["Si", "2c", 0.25, 0.25, 0.7976]], "relaxed_in": "r²SCAN", "starting_structure": "a measured one from the Crystallography Open Database"}, "values": {"unscreened_plasma_energy_of_free_electrons_eV": null, "polarisation_of_plasmon_and_onset": "none, as they are those of the mean ε", "lowest_plasmon_eV": null, "interband_onset_eV": null, "reflectance_percent": {"450 nm": 47, "550 nm": 50, "633 nm": 49, "650 nm": 49}, "permittivity_at_633_nm": {"ε1": 16, "ε2": 20}, "dip_in_reflectance": {"wavelength_nm": 430, "reflectance_percent": 46}, "interband_ε2": {"0.5 eV": 8.7, "0.75 eV": 4.4, "1 eV": 4.2, "1.25 eV": 4.3, "1.5 eV": 5.8, "2 eV": 20, "3 eV": 16, "5 eV": 5.1}, "colour_CIELAB": {"L*": 76, "a*": -2, "b*": 3, "C*": 3}, "sunlight_absorbed_by_an_opaque_piece_percent": 56, "daylight_through_a_10_nm_film_percent": 21, "width_of_hyperbolic_range_eV": 0.0, "absorption_of_a_small_sphere_in_water_um2_per_um3": {"400 to 700 nm": 11, "700 to 1350 nm": 1.7}, "mean_interband_ε2_from_800_to_2500_nm": 4.8}, "ground_state": {"method": "r²SCAN", "program": "dft", "energy_above_hull_meV_per_atom": 0, "magnetic_order": "none"}, "notes_on_the_results": {"notes": ["In this method it is a semimetal, whose few free carriers depend on how the Fermi level is smeared. Their plasma energy comes out about 1.2 eV (1.4 across c and 0.8 along c), which is too rough to count as a value, and the plasmon gets none either.", "Up to 8 eV, the mean ε₂ of the transitions between bands has a local peak of 21 at 2.2 eV. It is already over 1 at 0.3 eV, the lowest energy that is looked at, so no onset is given.", "The absorption of a small sphere of it in water has no strong, clear peak between 0.5 and 5 eV, but rises to 102 μm² per μm³ by 5 eV. The sphere's plasmon needs ε₁ near −3.5 and a small ε₂.", "From 3.13 eV to 3.44 eV, ε₁ is negative for one polarisation and positive for another. But to count as hyperbolic it has to be larger in size than ε₂ in both, and no such range is 0.05 eV wide. Within that stretch it comes nearest at 3.25 eV, where ε is 4.3 + 14i across c and −7.1 + 23i along c.", "The remaining notes are on the crystal's structure and ground state.", "Learned potentials relaxed some other structures of this formula and put them higher, and DFT didn't calculate them, so one may still be lower."]}, "run_times": {"this_property": ["r²SCAN single point with independent-particle optics (6 atoms, 384 k-points, 57 empty bands): 5.9 min on 4 vCPUs (Intel Xeon 6975P-C)."]}}